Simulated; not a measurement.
{"formula": "MgTi2O2(PO4)2", "space_group": "P2_1/c", "property": "point defect", "of": {"defect": "interstitial H"}, "method": {"name": "r²SCAN supercell at one k-point, searched from several starting structures in PBEsol, corrected for its size, and set against HSE06's band edges", "program": "VASP 6.6.1, with our DFT code for the band edges and the permittivity, and pydefect 0.10.1 for the correction", "known_error": "This sort of defect wasn't checked systematically, but donors' levels deeper than 0.1 eV were 0.4 eV from measured ones on average, and anion vacancies' 0.6 eV; formation energies were 0.5 eV off for Schottky and Frenkel pairs, nearly all in halides, and a like calculation of neutral oxygen vacancies was 0.8 eV off."}, "notes": ["Charges from +1 to −1 were calculated, in a supercell of 90 atoms whose images lie 10.4 Å apart. There, at one mean-value k-point, away from Γ, VASP relaxed eleven defect structures with PBEsol, and then, with r²SCAN, the best at each charge that the defect held. A relaxation stops, often at its first step in the second functional, once it is predicted to gain under 4 meV more in the first or 8 meV in the second, and that gain is counted. One that runs out of steps may have up to 50 meV left. The size correction (after Kumagai and Oba) uses a static permittivity of 8.9 to 14.2 by axis.", "Only its likeliest places were calculated, so a lower one may have been missed. Only the nearest neighbours are listed, so longer bonds may be left out. In such a compound of Ti, HSE06's gap may be too wide as well as too narrow, and the levels' depths err with it. The edges' error also passes into the formation energies of charged states, and of those with a shallow or localised carrier.", "The remaining notes are on the crystal's structure and ground state.", "In a wide-gap oxide of Ti, V, Nb, Ta, Mo or W, the gap in r²SCAN is typically 0 to 15% below the measured edge of absorption, by our tests."], "caution": "Some of these results are doubtful; see the notes after them.", "structure": {"cell": {"a": 7.36, "b": 7.404, "c": 7.323, "beta": 119.47}, "sites": [["Mg", "2a", 0, 0, 0], ["Ti", "4e", 0.2665, 0.2225, 0.793], ["P", "4e", 0.2444, 0.6216, 0.9947], ["O", "4e", 0.0593, 0.7481, 0.4134], ["O", "4e", 0.2139, 0.0034, 0.3136], ["O", "4e", 0.2313, 0.1607, 1.0015], ["O", "4e", 0.2592, 0.5083, 0.1768], ["O", "4e", 0.443, 0.7336, 0.0716]], "relaxed_in": "r²SCAN", "starting_structure": "a calculated one from the Materials Project"}, "values": {"host_band_gap_eV": 5.07, "stable_charges": [1, 0], "further_charges_may_be_stable": true, "transition_levels": [{"charges": "+1/0", "above_valence_band_eV": null, "below_conduction_band_eV": null}], "formation_energy_with_fermi_level_at_valence_band_top_eV": {"+1": -2.92, "0": null, "-1": 6.71}, "formation_energy_with_fermi_level_in_mid_gap_eV": -0.39, "growth_for_these_energies": {"favours_the_defect": "most", "chemical_potentials_from_elements_at_0_K_eV": {"H": -0.71}, "in_equilibrium_with": ["H₂ gas at 1000 K and 1 bar"]}, "unpaired_electrons": {"+1": 0, "0": 1}}, "ground_state": {"method": "r²SCAN", "program": "our DFT code", "energy_above_hull_meV_per_atom": 0, "magnetic_order": "none"}, "notes_on_the_results": {"notes": ["Aligned by the mean electrostatic potential, HSE06's valence-band top lies 0.77 eV below r²SCAN's, and its conduction-band bottom 0.62 eV above r²SCAN's, whose gap is 3.67 eV with the supercell's settings. Unless it is said below, a deep level stays put while those edges move, so its depth changes by that edge's shift.", "It isn't clear whether one of its orbitals shifts with a band edge from r²SCAN to HSE06, which leaves its donor level (between 0.50 and 1.12 eV below the conduction-band bottom) unsettled.", "At a charge of +1, it has 1 O at 0.99 Å. At a charge of 0, with one unpaired electron and 84% of the atoms' spin on two Ti, it has 1 O at 0.98 Å.", "At a charge of −1 it or the atoms near it can rearrange, but the best such structure that was found misses being stable by 0.62 eV where it comes nearest: it has 1 Ti at 1.63 Å.", "At a charge of 0 the defect can capture a hole from the valence-band top, which frees 3.95 eV. Its luminescence isn't settled, since its level (+1/0) turns on whether one of its orbitals moves with a band edge, which is in doubt, so these numbers are only for information. The atoms then move, by 1.3 amu^½ Å in mass-weighted distance, and give 0.65 eV to phonons, so the emission peaks at 3.30 eV. Of that relaxation, 0.28 eV is the correction for the cell's size, mostly for the ions' polarisation beyond it. The motion and its forces are only those within the cell. By the forces that set off that motion, the phonons' mean energy is 101 meV, and so the Huang–Rhys factor is 6.4. That makes the band 0.60 eV wide at half its height in the cold, and 0.62 eV at 300 K. The two states' parabolas cross 4.2 eV up, which is the classical barrier to capture without light. Any error in HSE06's gap passes into these energies.", "These numbers aren't settled, and are only for information. With the Fermi level at the valence-band top, the formation energy came out at 1.02 eV at a charge of 0. Counted from the valence-band top, the runs put the level (+1/0) at 3.95 eV.", "H₂ is taken as no richer than at 1000 K and 1 bar, and all else is at 0 K. Steam and hydrogen's other gaseous compounds are counted only as solids at 0 K, so in a crystal that hydrogen reduces easily the true formation energy is higher. With the Fermi level less than 2.92 eV above the valence-band top its energy is below zero, so it would form until it had pushed the Fermi level back."]}, "run_times": {"this_property": ["Our DFT code, r²SCAN single point (30 atoms, 36 k-points): 15 s on 4 vCPUs (AMD EPYC).", "Our DFT code, HSE06 single point with band energies (30 atoms, 20 k-points, bands at 3 k-points): 1.8 min on 16 vCPUs (AMD EPYC).", "Our DFT code, r²SCAN single point with band energies (30 atoms, 64 k-points, bands at 4 k-points): 7 s on 16 vCPUs (AMD EPYC).", "Our DFT code, r²SCAN DFPT Γ-point phonons, permittivity and Born charges with their ground state (30 atoms, 36 k-points, further k-points of its own for the field's response): 82 s on 16 vCPUs (AMD EPYC).", "pydefect, finite-size charge corrections, 13 runs: 2 to 3 s each on 4 vCPUs (AMD EPYC), summing to 27 s.", "Its runs, timed or not, include those on the perfect crystal, and any on an element, but not those behind its hull of competing phases."]}}